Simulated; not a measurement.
{"formula": "Nb2O2(Se2O5)(SeO3)2", "space_group": "Pc", "property": "point defect", "of": {"defect": "interstitial Nb"}, "method": {"name": "r²SCAN supercell at one k-point, searched from several starting structures in PBEsol, relaxed in VASP, given its energies by single points in our DFT code, corrected for its size, and set against HSE06's band edges", "program": "VASP 6.6.1 for the supercells' structures, with our DFT code for their energies, our DFT code for the band edges and the permittivity, and pydefect 0.10.1 for the correction", "known_error": "This sort of defect wasn't checked systematically, but donors' levels deeper than 0.1 eV were 0.4 eV from measured ones on average, and anion vacancies' 0.6 eV; formation energies were 0.5 eV off for Schottky and Frenkel pairs, nearly all in halides, and a like calculation of neutral oxygen vacancies was 0.8 eV off. All those tests but the oxygen vacancies' had VASP's energies for the supercells, and not our DFT code's. The cells weren't relaxed again in our DFT code, which would usually change the energies only slightly. A capture's relaxation and emission peak are more sensitive to that."}, "notes": ["Charges from +5 to +1 were calculated, in a supercell of 76 atoms whose images lie 10.1 Å apart. There, at one mean-value k-point, away from Γ, VASP relaxed 14 defect structures with PBEsol, and then, with r²SCAN, the best at each charge that the defect held. A relaxation stops, often at its first step in the second functional, once it is predicted to gain under 4 meV more in the first or 8 meV in the second, and that gain is counted. One that runs out of steps may have up to 50 meV left. The size correction (after Kumagai and Oba) uses a static permittivity of 12.0 to 19.3 by axis.", "The remaining notes are on the crystal's structure and ground state.", "The gap in r²SCAN is typically 20 to 30% too narrow, by our tests."], "caution": "Some of these results are doubtful; see the notes after them.", "structure": {"cell": {"a": 11.461, "b": 6.724, "c": 7.59, "beta": 108.95}, "sites": [["Nb", "2a", 0, 0.0043, 0], ["Nb", "2a", 0.3496, 0.4932, 0.8893], ["Se", "2a", 0.0126, 0.4442, 0.7393], ["Se", "2a", 0.336, 0.0567, 0.1524], ["Se", "2a", 0.6613, 0.4824, 0.4333], ["Se", "2a", 0.6739, 0.0709, 0.7794], ["O", "2a", 0.0034, 0.0781, 0.2282], ["O", "2a", 0.011, 0.2871, 0.5592], ["O", "2a", 0.168, 0.4784, 0.8323], ["O", "2a", 0.1828, 0.0144, 0.0538], ["O", "2a", 0.3327, 0.2156, 0.3279], ["O", "2a", 0.3552, 0.4212, 0.6647], ["O", "2a", 0.3595, 0.2133, 0.9899], ["O", "2a", 0.5305, 0.4727, 0.5034], ["O", "2a", 0.5879, 0.0995, 0.3288], ["O", "2a", 0.6775, 0.246, 0.964], ["O", "2a", 0.7669, 0.4157, 0.626], ["O", "2a", 0.8205, 0.0212, 0.3891], ["O", "2a", 0.9921, 0.287, 0.9028]], "relaxed_in": "r²SCAN", "starting_structure": "a calculated one from the Materials Project"}, "values": {"host_band_gap_eV": 3.71, "stable_charges": [5, 1], "further_charges_may_be_stable": true, "transition_levels": [{"charges": "+5/+1", "above_valence_band_eV": null, "below_conduction_band_eV": null}], "formation_energy_with_fermi_level_at_valence_band_top_eV": {"+5": null, "+4": null, "+2": null, "+1": 2.66}, "formation_energy_with_fermi_level_in_mid_gap_eV": null, "growth_for_these_energies": {"favours_the_defect": "most", "chemical_potentials_from_elements_at_0_K_eV": {"Nb": -7.34}, "in_equilibrium_with": ["elemental Se", "solid Nb₂O₅ from the Materials Project"]}, "opposite_growth": {"chemical_potentials_from_elements_at_0_K_eV": {"Nb": -7.39}, "in_equilibrium_with": ["O₂ gas at 1000 K and 1 bar", "elemental Se"], "adds_to_formation_energy_eV": 0.05}}, "ground_state": {"method": "r²SCAN", "program": "our DFT code", "energy_above_hull_meV_per_atom": 0, "magnetic_order": "none"}, "notes_on_the_results": {"notes": ["Aligned by the mean electrostatic potential, HSE06's valence-band top lies 0.57 eV below r²SCAN's, and its conduction-band bottom 0.34 eV above r²SCAN's, whose gap is 2.80 eV with the supercell's settings. Unless it is said below, a deep level stays put while those edges move, so its depth changes by that edge's shift.", "The formation energies and levels are from single points in our DFT code with r²SCAN, at the same k-point, on the structures that VASP relaxed: the perfect cell's and the defect's at charges of +5, +4, +3, +2 and +1. The elements' energies are our DFT code's too, as the chemical potentials are. The structures, the spins, the orbitals that decide which states count, the band masses and the relaxation that follows a capture are VASP's. So are r²SCAN's own gap and band edges above, and the energy by which the perfect crystal traps a carrier, which therefore compares only roughly with the energies here.", "It isn't known whether the defect can turn negative.", "At a charge of +1, it has 3 O at 1.76 to 2.06 Å, and one Se atom has moved 1.9 Å away from it. At a charge of +5, it has 5 O at 1.89 to 2.18 Å, and 3 Se atoms have moved 0.7 to 0.8 Å away from it.", "From its element at 0 K, whatever else that would form, it costs 7.34 eV less.", "Where Nb has a partly filled d or f shell, its levels are less sure, since r²SCAN misplaces such a shell. At a charge of +5 the correction for the cell's size is 2.2 eV. It takes the charge as a point, and hasn't been tested here at so high a charge, so what rests on that state is less sure than usual.", "These further numbers aren't settled. With a calculated band mass of 1.5 free-electron masses, a hydrogen-like model would bind the electron at a charge of 0 by roughly 0.088 eV.", "No charge more negative than +1 was calculated. The defect may rearrange again to take more carriers, so which of those are stable isn't known.", "These numbers aren't settled, and are only for information. With the Fermi level at the valence-band top, the formation energy came out at 6.29 eV or less at a charge of 0. A bound isn't a run's energy, but that of the next charge with a weakly bound carrier added.", "With the Fermi level at the valence-band top, the formation energy is −0.40 eV at a charge of +3. By these runs that charge is never stable.", "O₂ is taken as no richer than at 1000 K and 1 bar, and all else is at 0 K. With the Fermi level near enough to the valence-band top its energy is below zero, so it would form until it had pushed the Fermi level back.", "The size correction reaches 2.2 eV, so the energy at a charge of +5 and +4 is less sure. Each charge's spin was chosen at a k-point that splits degenerate levels, and in PBEsol unless another came close there, so a higher one may be the true one. Only its likeliest places were calculated, so a lower one may have been missed. Only the nearest neighbours are listed, so longer bonds may be left out. In such a compound of Nb, HSE06's gap may be too wide as well as too narrow, and the levels' depths err with it. The edges' error also passes into the formation energies of charged states, and of those with a shallow or localised carrier.", "At one or more charges, the potentials at the distant atoms, on which the correction for the supercell's size is aligned, disagree among themselves. So that correction is unusually uncertain there, and the values that it's likeliest to spoil aren't given."]}, "run_times": {"this_property": ["Our DFT code, r²SCAN single point (38 atoms, 18 k-points): 18 s on 4 vCPUs (AMD EPYC).", "Our DFT code, HSE06 single point with band energies (38 atoms, 18 k-points, bands at 1 k-point): 8.9 min on 16 vCPUs (Intel Xeon).", "Our DFT code, r²SCAN single point with band energies (38 atoms, 36 k-points, bands at 4 k-points): 10 s on 16 vCPUs (AMD EPYC).", "Our DFT code, r²SCAN DFPT Γ-point phonons, permittivity and Born charges with their ground state (38 atoms, 24 k-points, further k-points of its own for the field's response): 11 s on one H100 GPU.", "pydefect, finite-size charge corrections, 22 runs: 2 to 4 s each on 4 vCPUs, summing to 51 s.", "Our DFT code, r²SCAN single point, 6 runs (1 k-point): from 28 s (76 atoms) to 79 s (77 atoms, spin-polarised, charged cell) on 4 vCPUs (Intel Xeon), summing to 5.5 min.", "Its runs, timed or not, include those on the perfect crystal, and any on an element, but not those behind its hull of competing phases."]}}